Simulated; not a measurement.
{"formula": "C16H13NO2", "space_group": "P-1", "property": "Bader charges", "method": {"name": "r²SCAN+rVV10, with Bader's analysis of the density", "program": "our DFT code", "known_error": "In our tests on over 100 crystals, our DFT code's and VASP's mean charges of an element differed by 0.01 e in the median, and by about 0.3 e at most, in perchlorates, where our DFT code's match a calculation with all the electrons."}, "notes": ["Sites are numbered by element in the order of the structure's list, and are given only where an element's atoms differ by 0.05 e or more.", "A Bader charge is not an oxidation state: in a salt it's usually smaller, and in an alloy it also counts how the atoms share the space.", "Our own script averages the atoms' charges, and gives any maximum of the density on a bond between two like atoms of a non-metal or metalloid to those atoms.", "The remaining notes are on the crystal's structure and ground state.", "In a crystal of molecules, the gap in r²SCAN+rVV10 was typically 35 to 45% narrower than by G₀W₀ in our tests."], "values": {"mean_charges_e": {"C": 0.17, "H": 0.06, "O": -1.12, "N": -1.21}, "charges_of_unlike_sites_e": {"C1": 0.02, "C2": 0.02, "C3": -0.01, "C4": 0.36, "C5": 0.48, "C6": -0.02, "C7": 0.94, "C8": 0.72, "C9": 0.47, "C10": 0.01, "C11": -0.05, "C12": -0.03, "C13": -0.04, "C14": -0.04, "C15": -0.05, "C16": -0.06, "H1": 0.02, "H2": 0.07, "H3": 0.02, "H4": 0.04, "H5": 0.02, "H6": 0.11, "H7": 0.08, "H8": 0.06, "H9": 0.05, "H10": 0.08, "H11": 0.04, "H12": 0.07, "H13": 0.07}, "mean_basin_volumes_Å3": {"C": 9.7, "H": 6.4, "O": 14.8, "N": 16.4}}, "structure": {"cell": {"a": 8.116, "b": 8.141, "c": 10.026, "alpha": 107.81, "beta": 107.96, "gamma": 99.56}, "sites": [["C", "2i", -0.0007, 0.2184, 0.0066], ["C", "2i", 0.0516, 0.8292, 0.7692], ["C", "2i", 0.0399, 0.2779, 0.1626], ["C", "2i", 0.0921, 0.1766, 0.3728], ["C", "2i", 0.1018, 0.3207, 0.9578], ["C", "2i", 0.1748, 0.439, 0.2637], ["C", "2i", 0.2374, 0.4254, 0.8251], ["C", "2i", 0.2219, 0.4815, 0.4272], ["C", "2i", 0.2356, 0.4801, 0.0572], ["C", "2i", 0.2738, 0.5446, 0.21], ["C", "2i", 0.2835, 0.8195, 0.5115], ["C", "2i", 0.3183, 0.6682, 0.5397], ["C", "2i", 0.3671, 0.9906, 0.6251], ["C", "2i", 0.4403, 0.693, 0.6825], ["C", "2i", 0.4761, 0.1366, 0.2046], ["C", "2i", 0.4869, 0.0135, 0.7674], ["H", "2i", 0.0319, 0.1028, 0.4288], ["H", "2i", 0.1061, 0.9048, 0.0718], ["H", "2i", 0.1226, 0.9674, 0.8492], ["H", "2i", 0.1525, 0.7701, 0.7373], ["H", "2i", 0.1918, 0.1116, 0.3433], ["H", "2i", 0.1863, 0.4874, 0.745], ["H", "2i", 0.1869, 0.8031, 0.4024], ["H", "2i", 0.3411, 0.3639, 0.8024], ["H", "2i", 0.3365, 0.1063, 0.6019], ["H", "2i", 0.3788, 0.6683, 0.2873], ["H", "2i", 0.3829, 0.1211, 0.0942], ["H", "2i", 0.4492, 0.8536, 0.1434], ["H", "2i", 0.4675, 0.5756, 0.7032], ["O", "2i", 0.0907, 0.2884, 0.8137], ["O", "2i", 0.3116, 0.5556, 0.9776], ["N", "2i", 0.1884, 0.3603, 0.4809]], "relaxed_in": "r²SCAN+rVV10", "starting_structure": "a measured one from the Crystallography Open Database"}, "ground_state": {"method": "r²SCAN+rVV10", "program": "our DFT code", "energy_above_hull_meV_per_atom": 228, "magnetic_order": "none"}, "notes_on_the_results": {"notes": ["The remaining notes are on the crystal's structure and ground state.", "Its volume ends 8% smaller than in the measured structure from which it began. The calculation leaves out thermal and zero-point expansion."]}, "run_times": {"this_property": ["Our DFT code, r²SCAN+rVV10 single point with Bader charges (64 atoms, 80 k-points): 58 s on 16 vCPUs (Intel Xeon)."]}}